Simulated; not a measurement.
{"formula": "In3GaSb4", "space_group": "P-43m", "property": "core-level shift in X-ray photoemission", "of": {"line": "Sb 3d", "reference": "antimony, in space group 166"}, "method": {"name": "r²SCAN without spin–orbit coupling, with a core electron taken out of one atom in a supercell of 32 atoms, and the valence electrons relaxed (ΔSCF). Our own script subtracts the reference crystal's result", "program": "VASP 6.6.1, with our DFT code and pydefect 0.10.1 for a charged supercell's images", "known_error": "In our tests on 31 lines of mostly covalent crystals with a gap and no oxygen or halogen, it missed the measured shifts by 0.3 eV on average, usually too high, and by about 0.9 in diamond, AlN and ZnS, while in ionic oxides most shifts were about 1 eV too high."}, "notes": ["The hole leaves the supercell charged. The screening part includes a correction of +0.12 eV for its periodic images, with the electrons' permittivity of 16.7 that our DFT code gives in r²SCAN.", "Counted from the valence band's top, as the known error's measurements of such crystals are too, a shift tells as much of that top as of the atom's charge. Counted from the Fermi level, as most spectra are, the line would lie higher by up to that top's real distance from the conduction band. The top is r²SCAN's, whose error differs between kinds of state, so a small shift between two crystals with unlike tops may be the functional's.", "If the valence band's top is mainly of the p states of Sb, spin–orbit coupling would raise it, and the shift with it, by tenths of an eV.", "A positive shift is a higher binding energy than the reference's. The initial-state part is from the level's depth in the ground state, and the screening part is positive where the hole is screened less well than in the reference. Satellites, vibrations and surfaces are left out.", "The level's depth is from the crystal's own cell, and the screening part from two runs of the supercell with the same settings, with the hole and without. There the hole's atom is a species of its own, and the others may have softer PAW files.", "The reference was calculated at its measured structure.", "The remaining notes are on the crystal's structure and ground state.", "With spin–orbit coupling a gap in r²SCAN+rVV10 is usually too narrow, so it needn't be nearer the real one than the gap without."], "caution": "The crystal's structure or ground state is in some doubt; see the notes after the results.", "values": {"binding_energy_from_the_valence_band_top_eV": 527.54, "binding_energy_shift_eV": -0.66, "initial_state_part_eV": -0.95, "screening_part_eV": 0.29, "counted_from": "the valence band's top", "reference_counted_from": "the Fermi level"}, "structure": {"cell": {"a": 6.418}, "sites": [["In", "3c", 0, 0.5, 0.5], ["Ga", "1a", 0, 0, 0], ["Sb", "4e", 0.2409, 0.2409, 0.2409]], "relaxed_in": "r²SCAN+rVV10", "starting_structure": "an ordered model of a disordered alloy, made by putting other elements into a structure from the Materials Project or the Crystallography Open Database and relaxing it with the learned potential PET-OMat"}, "ground_state": {"method": "r²SCAN+rVV10", "program": "our DFT code", "energy_above_hull_meV_per_atom": 12, "magnetic_order": "none"}, "notes_on_the_results": {"notes": ["The remaining notes are on the crystal's structure and ground state.", "Another structure of this formula, one from Alexandria in space group I-42m, lies 7 meV per atom below the crystal.", "In r²SCAN+rVV10, a gap as narrow as this crystal's is often half the real one, or less."]}, "run_times": {"this_property": ["Our DFT code, r²SCAN DFPT permittivity and Born charges with their ground state (8 atoms, 128 k-points, 686-point k-mesh for the density and further k-points of its own for the field's response): 86 s on 4 vCPUs (AMD EPYC 9R45).", "pydefect, image-charge correction: 3 s on 4 vCPUs (AMD EPYC).", "Its runs, timed or not, include those on its reference."]}}